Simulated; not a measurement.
{"formula": "AgNpBr5", "space_group": "C2/c", "property": "Mössbauer parameters", "of": {"nucleus": "237Np"}, "method": {"name": "r²SCAN", "program": "dft", "known_error": "In our tests its isomer shifts missed 6 measured ones by 6 mm/s on average, of a range of 92."}, "notes": ["The parameters are for atoms at rest. They are calculated with harder PAW data than usual. Velocities are for the γ ray of 59.54 keV. They are calculated without the U, on the structure and in the magnetic order that r²SCAN+U gave. The coupling is eQVzz, for the ground level's tabulated quadrupole moment Q of +3886 mb (Stone, IAEA, INDC(NDS)-0833, 2021).", "The isomer shift is against NpAl₂, from the density at the nucleus by a straight line that is fitted to the measured shifts of 6 sites. So few sites, of which only one is in a metal, make the known error itself unsure. The one of Np(VI) was missed by 16 mm/s when it was left out of the fit. We haven't compared this nucleus's calculated couplings with measured ones.", "Spin–orbit coupling is left out, which can move the gradients at and beside Np. In our tests it moved some heavy elements' by next to nothing, and Bi's in Bi₂Se₃ by over half.", "The gradients are those of the magnetic state, whose order, uneven filling of the orbitals or slight distortion can give a site a gradient or an asymmetry that the structure's symmetry forbids.", "The remaining notes are on the crystal's structure and ground state.", "The ground state's moments on neptunium are the spins alone, without the orbital moments that spin–orbit coupling brings. The real moments on neptunium, and their order, may be quite different, or they may vanish.", "r²SCAN+U can choose the wrong magnetic order, or give one to a crystal that really has none."], "caution": "The crystal's structure or ground state is in some doubt; see the notes after the results.", "values": {"sites": {"Np": {"isomer_shift_mm_per_s": 1, "quadrupole_coupling_mm_per_s": null}}}, "structure": {"cell": {"a": 10.741, "b": 9.784, "c": 10.943, "beta": 117.79}, "sites": [["Ag", "4e", 0, 0.1155, 0.25], ["Np", "4c", 0.25, 0.25, 0], ["Br", "4e", 0, 0.6883, 0.25], ["Br", "8f", 0.1116, 0.3135, 0.1476], ["Br", "8f", 0.1832, 0.0226, 0.4942]], "relaxed_in": "r²SCAN+U (U = 1 eV on Np)", "starting_structure": "a calculated one from the Alexandria database"}, "ground_state": {"method": "r²SCAN+U", "program": "dft", "energy_above_hull_meV_per_atom": 29, "magnetic_order": "antiferromagnetic"}, "notes_on_the_results": {"notes": ["At Np the calculation gives a quadrupole coupling eQVzz of +44.76 mm/s, from Vzz = +22.9 towards a neighbouring Br and η = 0.25, with Vzz in 10²¹ V/m².", "No quadrupole coupling is given as a value, since the f shell may be partly filled, and this calculation can't be relied on for which of its orbitals are filled.", "No hyperfine field is given, since at Np it usually comes mostly from the 5f electrons' orbital moment, which needs spin–orbit coupling.", "The remaining notes are on the crystal's structure and ground state.", "The electrons with a U may settle in several states, and this is the lowest that a search found in this cell."]}, "run_times": {"this_property": ["r²SCAN single point, 2 runs (14 atoms, spin-polarised): 24 s (24 k-points) and 86 s (98 k-points) on 16 vCPUs (Intel Xeon).", "r²SCAN single point with electric field gradients (14 atoms, 98 k-points, spin-polarised, 800 eV cutoff): 3.8 min on 16 vCPUs (AMD EPYC).", "Together these used 91 vCPU-minutes."]}}